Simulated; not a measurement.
{"formula": "Na3Th(PO4)(P2O7)", "space_group": "P-1", "property": "dielectric response", "method": {"name": "r²SCAN perturbation theory, at 0 K", "program": "dft", "known_error": "In our tests against measurements, in r²SCAN, electronic permittivities of main-group and closed-shell compounds were typically 4% too high (65 crystals), and static ones under 20 were 4% off (85, mostly measured at room temperature)."}, "notes": ["The indices and the reflectance, at normal incidence, hold well below the gap and above the vibrations, and the polarisability is by Clausius and Mossotti's relation. A single permittivity is a mean over directions, and the single index and the reflectance follow from the mean electronic permittivity. The principal indices are listed lowest first, and the birefringence is their spread.", "Tensors have x along a and y in the plane of a and b, and a Born tensor is that of the atom at its site's listed position, with a row for each direction of the field. An element's sites are numbered in the structure's order.", "The listed frequencies are harmonic, at Γ and transverse, with each degenerate set given once. Stability away from Γ wasn't calculated.", "The values leave out spin–orbit coupling.", "The remaining notes are on the crystal's structure and ground state.", "The gap in r²SCAN is typically 20 to 30% too narrow, by our tests."], "values": {"static_permittivity": 11.2, "electronic_permittivity": 2.73, "ionic_permittivity": 8.44, "refractive_index": 1.65, "principal_refractive_indices": [1.638, 1.655, 1.664], "birefringence": 0.026, "reflectance_below_the_gap": 0.061, "electronic_polarisability_Å3_per_formula_unit": 19.8, "static_permittivity_tensor": [[12.6, 0.71, 0.3], [0.71, 9.77, 0.67], [0.3, 0.67, 11.2]], "electronic_permittivity_tensor": [[2.77, -0.01, 0], [-0.01, 2.69, 0.01], [0, 0.01, 2.74]], "born_charges_e": [{"site": "Na1", "mean": 1.13, "tensor": [[1.16, 0.03, -0.01], [0.05, 1.19, 0.05], [-0.02, -0.02, 1.04]]}, {"site": "Na2", "mean": 1.15, "tensor": [[1.18, -0.04, -0.02], [0, 1.15, 0], [0.03, 0.08, 1.12]]}, {"site": "Na3", "mean": 1.18, "tensor": [[1.11, 0.05, 0.02], [0.03, 1.16, -0.15], [-0.01, -0.13, 1.28]]}, {"site": "Th", "mean": 5.47, "tensor": [[5.44, -0.08, 0.07], [-0.2, 5.32, 0.39], [-0.34, 0.09, 5.65]]}, {"site": "P1", "mean": 3.29, "tensor": [[4.38, 0.22, -0.02], [0.08, 2.53, 0.21], [0.49, 0.05, 2.96]]}, {"site": "P2", "mean": 3.65, "tensor": [[3.12, -0.34, 0.29], [0.3, 3.9, -0.31], [-0.09, 0.55, 3.94]]}, {"site": "P3", "mean": 3.54, "tensor": [[3.11, -0.06, -0.35], [-0.46, 3.92, -0.22], [0.32, -0.41, 3.58]]}, {"site": "O1", "mean": -1.57, "tensor": [[-1.96, 0.24, -0.13], [0.19, -1.56, 0.2], [-0.22, 0.28, -1.2]]}, {"site": "O2", "mean": -1.77, "tensor": [[-2.73, -0.47, 0.06], [-0.3, -1.52, 0.07], [-0.07, 0.07, -1.05]]}, {"site": "O3", "mean": -1.52, "tensor": [[-2.05, 0.05, -0.13], [-0.08, -1.24, 0.05], [-0.13, -0.1, -1.27]]}, {"site": "O4", "mean": -1.51, "tensor": [[-1.56, -0.4, 0.08], [-0.42, -1.77, 0.06], [-0.02, 0.09, -1.19]]}, {"site": "O5", "mean": -1.8, "tensor": [[-2.72, 0.24, 0.16], [0.21, -1.05, -0.26], [0.11, -0.24, -1.63]]}, {"site": "O6", "mean": -1.93, "tensor": [[-2.06, -0.14, -0.66], [-0.13, -1.07, -0.64], [-0.58, -0.48, -2.65]]}, {"site": "O7", "mean": -1.86, "tensor": [[-1.68, 0.47, -0.54], [0.73, -1.77, 0.98], [-0.72, 0.77, -2.11]]}, {"site": "O8", "mean": -1.91, "tensor": [[-1.27, 0.2, 0.45], [0.19, -1.4, -0.23], [0.63, -0.41, -3.06]]}, {"site": "O9", "mean": -1.84, "tensor": [[-1.2, 0.49, 0.23], [0.47, -2.98, -0.4], [0.09, -0.24, -1.35]]}, {"site": "O10", "mean": -1.82, "tensor": [[-1.15, -0.3, 0.53], [-0.27, -1.75, 0.84], [0.53, 0.91, -2.57]]}, {"site": "O11", "mean": -1.89, "tensor": [[-1.12, -0.17, -0.05], [-0.4, -3.07, -0.63], [-0.01, -0.86, -1.47]]}], "infrared_active_frequencies_cm-1": [70, 77, 84, 93, 103, 123, 124, 135, 143, 150, 152, 166, 169, 179, 196, 200, 201, 212, 217, 230, 237, 247, 260, 284, 326, 348, 360, 386, 432, 479, 486, 496, 521, 541, 543, 563, 576, 603, 625, 742, 900, 939, 973, 1001, 1012, 1018, 1071, 1088, 1130, 1173, 1185], "permittivity_that_each_adds": [0.13, 1.38, 0.75, 0.39, 0.39, 0.12, 0.19, 0.04, 0.29, 0.5, 0.51, 0.03, 0.73, 0.32, 0.33, 0.14, 0.08, 0.38, 0.08, 0.07, 0.05, 0.1, 0.22, 0.18, 0.01, 0.02, 0.02, 0.0, 0.04, 0.05, 0.02, 0.11, 0.09, 0.01, 0.02, 0.02, 0.01, 0.05, 0.0, 0.02, 0.15, 0.0, 0.06, 0.01, 0.08, 0.08, 0.07, 0.03, 0.02, 0.04, 0.03], "other_optical_frequencies_cm-1": [49, 67, 74, 84, 91, 100, 113, 116, 123, 127, 137, 155, 160, 163, 169, 180, 185, 190, 198, 204, 214, 225, 227, 254, 256, 265, 279, 335, 346, 366, 376, 432, 476, 487, 496, 533, 543, 556, 575, 584, 602, 626, 747, 896, 945, 982, 999, 1005, 1046, 1053, 1076, 1107, 1172, 1200], "highest_polar_longitudinal_frequency_cm-1": 1234}, "structure": {"cell": {"a": 6.491, "b": 8.691, "c": 8.882, "alpha": 109.42, "beta": 93.3, "gamma": 103.71}, "sites": [["Na", "2i", 0.0972, 0.3209, 0.4363], ["Na", "2i", 0.1346, 0.5041, 0.8645], ["Na", "2i", 0.1931, 0.9085, 0.957], ["Th", "2i", 0.4255, 0.1655, 0.7114], ["P", "2i", 0.0943, 0.8837, 0.2953], ["P", "2i", 0.3546, 0.3623, 0.1294], ["P", "2i", 0.4022, 0.7213, 0.638], ["O", "2i", 0.0029, -0.0039, 0.7587], ["O", "2i", 0.093, 0.2382, 0.6659], ["O", "2i", 0.1228, 0.3583, 0.1066], ["O", "2i", 0.2008, 0.5986, 0.6473], ["O", "2i", 0.2081, 0.7801, 0.1656], ["O", "2i", 0.2723, 0.973, 0.4442], ["O", "2i", 0.3895, 0.3196, 0.2922], ["O", "2i", 0.4133, 0.2207, 0.9968], ["O", "2i", 0.413, 0.903, 0.7455], ["O", "2i", 0.4403, 0.7022, 0.4669], ["O", "2i", 0.4873, 0.4662, 0.8386]], "relaxed_in": "r²SCAN", "starting_structure": "a calculated one from the Materials Project"}, "ground_state": {"method": "r²SCAN", "program": "dft", "energy_above_hull_meV_per_atom": 0, "magnetic_order": "none"}, "notes_on_the_results": {"notes": ["Of the 8.44 that the ions add to the mean permittivity, 1.38 comes from the vibration at 77 cm⁻¹ (kinetic energy 39% Na, 39% O and 14% P), 0.75 from that at 84 cm⁻¹ (53% Na and 33% O) and 0.73 from that at 169 cm⁻¹ (50% O, 18% Na, 17% P and 15% Th). The lowest vibration that adds 0.1 or more is at 70 cm⁻¹ (62% Na and 23% O), and adds 0.13. The polar vibrations' mean frequency, weighted by what each adds and taken over inverse squares, is 119 cm⁻¹.", "The lowest optical vibration's kinetic energy is 37% O, 33% Na, 18% Th and 12% P, and the highest one's 58% O and 42% P.", "The structure's symmetry forbids piezoelectricity."]}, "run_times": {"this_property": ["r²SCAN DFPT Γ-point phonons, permittivity and Born charges with their ground state (36 atoms, 36 k-points, further k-points of its own for the field's response): 2.4 min on 16 vCPUs (Intel Xeon)."]}}